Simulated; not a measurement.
{"formula": "CsSbF4", "space_group": "Pbam", "property": "point defect", "of": {"defect": "interstitial F"}, "method": {"name": "r²SCAN supercell at one k-point, searched from several starting structures in PBEsol, corrected for its size, and set against HSE06's band edges", "program": "VASP 6.6.1, with our DFT code for the band edges and the permittivity, and pydefect 0.10.1 for the correction"}, "notes": ["Charges from +1 to −1 were calculated, in a supercell of 96 atoms whose images lie 11.5 Å apart. There, at one mean-value k-point, away from Γ, VASP relaxed nine defect structures with PBEsol, and then, with r²SCAN, the best at each charge that the defect held. A relaxation stops, often at its first step in the second functional, once it is predicted to gain under 4 meV more in the first or 8 meV in the second, and that gain is counted. One that runs out of steps may have up to 50 meV left. The size correction (after Kumagai and Oba) uses a static permittivity of 7.0 to 15.1 by axis.", "The band edges are HSE06's, by our DFT code, 5.8 eV apart. Aligned by the mean electrostatic potential, HSE06's valence-band top lies 0.54 eV below r²SCAN's, and its conduction-band bottom 0.23 eV above r²SCAN's, whose gap is 5.07 eV with the supercell's settings. These values leave out spin–orbit coupling, which narrows the ground state's gap by 0.06 eV. Unless it is said below, a deep level stays put while those edges move, so its depth changes by that edge's shift.", "Only its likeliest places were calculated, so a lower one may have been missed. Only the nearest neighbours are listed, so longer bonds may be left out.", "The remaining notes are on the crystal's structure and ground state.", "The gap of a halide in r²SCAN is typically 25 to 35% too narrow, by our tests."], "caution": "Some of these results are doubtful; see the notes after them.", "structure": {"cell": {"a": 9.619, "b": 15.702, "c": 6.342}, "sites": [["Cs", "4g", 0.0914, 0.1155, 0], ["Cs", "4h", 0.1384, 0.7624, 0.5], ["Sb", "4g", 0.0292, 0.3712, 0], ["Sb", "4h", 0.2129, 0.499, 0.5], ["F", "4g", 0.112, 0.7182, 0], ["F", "4h", 0.1627, 0.0966, 0.5], ["F", "8i", 0.1106, 0.2949, 0.2236], ["F", "8i", 0.1237, 0.5857, 0.2442], ["F", "8i", 0.1596, 0.9524, 0.2796]], "relaxed_in": "r²SCAN", "starting_structure": "a measured one from the Crystallography Open Database"}, "values": {"stable_charges": null, "transition_levels": null, "formation_energy_with_fermi_level_at_valence_band_top_eV": null, "formation_energy_with_fermi_level_in_mid_gap_eV": null}, "ground_state": {"method": "r²SCAN", "program": "our DFT code", "energy_above_hull_meV_per_atom": 0, "magnetic_order": "none"}, "notes_on_the_results": {"notes": ["The defect's levels aren't settled, since at a charge of +1 a run didn't finish or didn't settle.", "The study goes on without counting those runs of the defect, so none of the numbers below is settled. As the Fermi level rises through the gap, the defect's charge goes from +1 to 0, then −1. (+1/0) isn't settled: it comes out 2.30 eV above the valence-band top and 3.54 eV below the conduction-band bottom, but would move towards the trapped hole's level by as much as that one is too deep. The crossing (+1/−1) doesn't depend on that, and lies 2.57 eV above the valence-band top. (0/−1) lies 2.84 eV above the valence-band top and 3.00 eV below the conduction-band bottom: its hole traps itself on a single Sb (one with 5 F neighbours). That comes from the closed shell's own orbital, counted from the band edge, which avoids the self-interaction that spreads such a carrier. This level moves with that edge, so HSE06's shift is no part of its depth. In our tests a carrier that spreads this far over its neighbours came out 0.2 to 0.3 eV too deep in a cell of the usual size. A missing state could only deepen the acceptor level.", "At a charge of −1, it has 3 Sb at 2.10 to 2.83 Å, 2 F at 2.47 to 2.52 Å and 1 Cs at 2.91 Å, and one F atom has moved 1.2 Å away from it. At a charge of +1, it has 1 Sb at 1.89 Å. At a charge of 0 the defect has the trapped hole. 38% of its orbital is on one Sb, with 53% in all on six F nearby. The Sb's 5 bonds to F, of 1.96 to 2.39 Å, change by between −0.20 and +0.08 Å. The Sb moves 0.24 Å relative to those neighbours. A bond forms between one F and one Sb, which close from 2.66 to 2.23 Å. A bond breaks between one F and one Sb, which part from 2.10 to 3.31 Å.", "Formation energy, not settled: 0.54 eV with the Fermi level in mid-gap (−1.68 eV at the valence-band top and −2.38 eV at the conduction-band bottom), under the conditions of growth that favour the defect most, with a chemical potential, counted from the element at 0 K, of −2.97 eV for F, in equilibrium with solid CsSbF₆ from the Materials Project. Under the conditions that favour it least, it costs 0.45 eV more. Where the energy is below zero, the defect would form until it had moved the Fermi level.", "At a charge of 0 the defect can capture an electron from the conduction-band bottom, which frees 3.00 eV. Its luminescence isn't settled, since its levels aren't, so these numbers are only for information. The atoms then move, by 12.2 amu^½ Å in mass-weighted distance, and give 1.89 eV to phonons, so the emission peaks at 1.11 eV. Of that relaxation, 0.45 eV is the correction for the cell's size, mostly for the ions' polarisation beyond it. The motion and its forces are only those within the cell. By the forces that set off that motion, the phonons' mean energy is 50 meV, and so the Huang–Rhys factor is 38. That makes the band 0.72 eV wide at half its height in the cold, and 0.84 eV at 300 K. The two states' parabolas cross 0.16 eV up, which is the classical barrier to capture without light. Any error in HSE06's gap passes into these energies.", "At a charge of +1 at least one starting structure didn't settle, or rearranged the whole cell, and is left out."], "on_the_method": {"known_error": "This sort of defect wasn't checked systematically, but donors' levels deeper than 0.1 eV were 0.4 eV from measured ones on average, and anion vacancies' 0.6 eV; formation energies were 0.5 eV off for Schottky and Frenkel pairs, nearly all in halides, and a like calculation of neutral oxygen vacancies was 0.8 eV off."}}, "run_times": {"this_property": ["Our DFT code, r²SCAN single point (48 atoms, 12 k-points): 34 s on 4 vCPUs (Intel Xeon).", "Our DFT code, HSE06 single point with band energies (48 atoms, 6 k-points, bands at 3 k-points): 5.5 min on 32 vCPUs (Intel Xeon).", "Our DFT code, r²SCAN single point with band energies (48 atoms, 30 k-points, bands at 4 k-points): 24 s on 16 vCPUs (Intel Xeon).", "Our DFT code, r²SCAN DFPT Γ-point phonons, permittivity and Born charges with their ground state (48 atoms, 12 k-points, further k-points of its own for the field's response): 5.9 min on 16 vCPUs (Intel Xeon).", "pydefect, finite-size charge corrections, 16 runs: 2 to 5 s each on 4 vCPUs, summing to 43 s.", "Its runs, timed or not, include those on the perfect crystal, and any on an element, but not those behind its hull of competing phases."]}}